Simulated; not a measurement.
{"series": "Knocking atoms off bare amorphous InGaZnO₄, then modified (O replaced by 2 Cl: 4 in the cell, or 3.4 per nm²), along the normal", "what_changes": "the kicked atoms", "about": "These values are gathered from the members' own records, and the series may have further members that aren't given here. A pair of members is compared in the methods that have both. The methods disagree on it if two put it in opposite orders, each by more than any stated margin, and it's otherwise too close to tell if one is within that margin. Signs are counted likewise. A percentage is null where the mean size is within the margin. Agreement between methods doesn't show that they're right.", "quantities": [{"quantity": "the least kick that takes it off, in eV", "methods_and_checks": ["Molecular dynamics in r²SCAN in VASP, on few k-points, with each threshold found to within 3%. Where surfaces are compared, each has one site, chosen for its few bonds to the host, and beside a foreign atom if any is. It needn't be the easiest site. A group's atoms all get the same velocity, and the threshold for a recoil of just one of them could be quite different. A sample was searched again in other functionals. Three thresholds in r²SCAN were checked against electron-beam damage. A threshold's largest part is the energy to free an atom, which was checked by 24 elements' cohesive energies, without zero-point or spin–orbit terms. In r²SCAN those are a mean of 0.36 eV (6%) off, and the differences between elements 0.51 eV (25%), of which 94% have the right sign. The three thresholds meet the marks that were set beforehand, and those differences miss theirs, of 20%. Neither check has a surface of this sort, so it's unchecked."], "members": [{"member": "GaCl from atom 87, with 4 bonds to In and O", "note": "GaCl₂O leaves. After a weaker kick it comes back while moving fast sideways, and might then bounce off. Its own record lists doubts.", "r²SCAN": 16.1}, {"member": "GaCl₂ from atom 85, with 2 bonds to O", "note": "GaCl₂O leaves. Its own record lists doubts.", "r²SCAN": 14.0}, {"member": "InCl from atom 70, with 5 bonds to Cl and O", "note": "InCl₂ leaves. Its own record lists doubts.", "r²SCAN": 11.7}]}, {"quantity": "the frozen removal energy, in eV", "methods_and_checks": ["In VASP, on few k-points. The energy to take the kicked atoms far away with every atom frozen, theirs and the slab's, as single points on the r²SCAN structure. The slab and the free atoms are each neutral, and each the lowest that a few starting spins led to. The other methods start from r²SCAN's electronic states, and only rVV10 has long-range dispersion. Nothing relaxes, so it's more than a desorption energy. It can't be measured."], "members": [{"member": "GaCl from atom 87, with 4 bonds to In and O", "note": "Its own record lists doubts.", "r²SCAN": 8.34, "r²SCAN+rVV10": 8.71, "PBEsol": 8.29, "RPBE": 6.38, "HSE06": 8.34}, {"member": "GaCl₂ from atom 85, with 2 bonds to O", "note": "Its own record lists doubts.", "r²SCAN": 6.02, "r²SCAN+rVV10": 6.49, "PBEsol": 5.77, "RPBE": 4.32, "HSE06": 5.87}, {"member": "InCl from atom 70, with 5 bonds to Cl and O", "note": "Its own record lists doubts.", "r²SCAN": 6.77, "r²SCAN+rVV10": 7.17, "PBEsol": 6.44, "RPBE": 4.79, "HSE06": 6.83}], "agreement": {"margin": 0.1, "all methods": {"on_each_member's_sign": {"agree": 3, "disagree": 0}, "on_each_pair's_order": {"agree": 3, "disagree": 0}}, "r²SCAN+rVV10 against r²SCAN": {"on_each_member's_sign": {"agree": 3, "disagree": 0}, "on_each_pair's_order": {"agree": 3, "disagree": 0}, "mean_difference": 0.413, "mean_absolute_difference_as_percent_of_the_mean_size": 5.9, "mean_absolute_difference_in_changes_between_members_as_percent_of_their_mean_size": 4.3}, "PBEsol against r²SCAN": {"on_each_member's_sign": {"agree": 3, "disagree": 0}, "on_each_pair's_order": {"agree": 3, "disagree": 0}, "mean_difference": -0.21, "mean_absolute_difference_as_percent_of_the_mean_size": 3.0, "mean_absolute_difference_in_changes_between_members_as_percent_of_their_mean_size": 12.1}, "RPBE against r²SCAN": {"on_each_member's_sign": {"agree": 3, "disagree": 0}, "on_each_pair's_order": {"agree": 3, "disagree": 0}, "mean_difference": -1.88, "mean_absolute_difference_as_percent_of_the_mean_size": 26.7, "mean_absolute_difference_in_changes_between_members_as_percent_of_their_mean_size": 12.1}, "HSE06 against r²SCAN": {"on_each_member's_sign": {"agree": 3, "disagree": 0}, "on_each_pair's_order": {"agree": 3, "disagree": 0}, "mean_difference": -0.03, "mean_absolute_difference_as_percent_of_the_mean_size": 1.0, "mean_absolute_difference_in_changes_between_members_as_percent_of_their_mean_size": 9.1}}}]}